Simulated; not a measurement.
{"formula": "PbO2", "space_group": "P4_2/mnm", "property": "relaxed structure and ground state", "method": {"name": "rev-vdW-DF2", "program": "VASP 6.6.1", "in_general": "The crystal is relaxed with density functional theory in VASP, a plane-wave PAW code, using rev-vdW-DF2, a nonlocal van der Waals functional, with spin. DFT starts from a learned potential's guess (PET-MAD or PET-OMat) where that lies near the starting structure, and from the starting structure too where the guess goes far. A few collinear magnetic orders are tried wherever a moment survives, and the relaxation keeps the starting symmetry unless such an order lowers it. All this is at 0 K, for perfectly ordered crystals, without zero-point energy, spin–orbit coupling or a Hubbard U. VASP gives the energies, forces and stresses, and our own optimiser moves the atoms and the cell, with the stress corrected for the finite cutoff."}, "structure": {"cell": {"a": 5.034, "c": 3.448}, "sites": [["Pb", "2a", 0, 0, 0], ["O", "4f", 0.3076, 0.3076, 0]], "relaxed_in": "rev-vdW-DF2", "starting_structure": "a measured one from the Crystallography Open Database", "before_relaxation": {"space_group": "P4_2/mnm", "cell": {"a": 4.958, "c": 3.388}, "sites": [["Pb", "2a", 0, 0, 0], ["O", "4f", 0.3072, 0.3072, 0]]}}, "values": {"volume_Å3_per_atom": 14.57, "density_g_per_cm3": 9.09, "formation_energy_eV_per_atom": -0.91, "band_gap_eV": 0.0, "magnetic_order": "none"}, "measured": ["Measured at an unlisted temperature: a = 4.958 Å and c = 3.388 Å (Bolzan et al., Acta Crystallographica B, 1997; COD 9014175). The relaxed volume is 4.9% larger. In the measured cell, the relaxed fractional coordinates put every atom within 0.01 Å of its measured place."], "notes_on_the_results": {"notes": ["Relaxed PbO₂: space group P4_2/mnm, 6 atoms in the primitive cell, 14.57 Å³ per atom, 9.09 g/cm³", "Neighbours: Pb has 6 O (2 at 2.19 and 4 at 2.20 Å) [PbO₆ octahedron, angles 77 to 103°]. O has 3 Pb (1 at 2.19 and 2 at 2.20 Å). The shortest Pb–Pb distance is 3.45 Å.", "Formation energy: −0.910 eV per atom, from fcc Pb (space group Fm-3m) and O₂ molecules.", "Magnetism: no moments survive from a start with parallel spins.", "Band gap (rev-vdW-DF2): none, or under 0.05 eV, as the valence and conduction bands touch or nearly do. The density of states at the Fermi level, averaged over about 0.1 eV, is 0.09 per eV per atom."]}, "run_times": {"this_calculation": ["VASP, rev-vdW-DF2 single point, 2 runs (6 atoms): 49 s (216 k-points) and 51 s (54 k-points, spin-polarised, light settings) on 16 vCPUs (AMD EPYC).", "The learned potential PET-OMat, finite-difference Hessian to precondition DFT's relaxation (6 atoms): 7 s on 4 vCPUs (Intel Xeon).", "VASP, rev-vdW-DF2 relaxation (6 atoms, 175 k-points, 3 steps): 40 s on 16 vCPUs (AMD EPYC).", "VASP, rev-vdW-DF2 single point with band energies (6 atoms, 216 k-points, bands at 633 k-points): 2.7 min on 16 vCPUs (AMD EPYC).", "Together these used 81 vCPU-minutes."]}}